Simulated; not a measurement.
{"formula": "Sc2InPuO8", "space_group": "Cmmm", "property": "relaxed structure and formation energy", "method": {"name": "r²SCAN+U (U = 1 eV on Pu)", "program": "dft", "known_error": "On 18 oxides and halides of Np and Pu in our tests, each left out of the fit of its elements' energies, it missed measured formation enthalpies by 0.04 eV per atom on average, but, partly against estimated enthalpies, it put some halides 0.05 to 0.27 too low."}, "notes": ["A learned potential took the relaxation's first steps, and DFT finished it. No distortion of lower symmetry was looked for, except any that an order of spins or orbitals brings, so the crystal may be unstable against one.", "The values with spin–orbit coupling rest on a further run, with no atom moved and the spins started along c. All the others leave it out.", "The hull is built from a list of measured and predicted phases of these elements, in the same method. Most of those were relaxed by a learned potential and then loosely by DFT, which in a few left the potential's cell as it was.", "The energies of the metals with a U, and of O₂, F₂ and Cl₂, each have a shift that is fitted to measured formation enthalpies.", "The density takes Pu's mass number as 244.", "A label such as O1 counts that element's sites, in the structure's order.", "Our list of phases has no other structure of this formula, so none was compared.", "The moments on plutonium are the spins alone, without the orbital moment, which opposes the spin and is usually as large or larger. The real moments on plutonium, and their order, may be quite different, or they may vanish.", "Plutonium has no stable isotope, so this crystal is radioactive.", "Its gap is called direct or indirect in the zone of the magnetic cell, which is twice as large as the crystal's primitive cell and folds its bands.", "The formation energy isn't corrected for spin–orbit coupling.", "In our tests on NpO₂ and PuO₂, the gap in r²SCAN+U was 0.9 to 1.4 eV too narrow (against the measured gaps in McCleskey et al., J. Appl. Phys. 113, 013515, 2013).", "With spin–orbit coupling a gap in r²SCAN+U is usually too narrow, so it needn't be nearer the real one than the gap without.", "r²SCAN+U can choose the wrong magnetic order, or give one to a crystal that really has none."], "caution": "Some of these results are doubtful; see the notes after them.", "values": {"formation_energy_eV_per_atom": -2.828, "energy_above_hull_meV_per_atom": 123, "band_gap_eV": 1.6, "gap_is_direct": false, "least_direct_gap_eV": 1.7, "density_g_per_cm3": 6.26, "volume_Å3_per_atom": 12.74, "magnetic_order": "antiferromagnetic", "kind_of_order_is_decided_in_this_method": true, "net_moment_μB_per_formula_unit": 0.0, "band_gap_with_spin_orbit_eV": 1.42, "dimensions_of_bonding": 3, "is_polar": false, "nearest_neighbours_Å": {"Pu–O": 1.97, "Sc–O": 2.02, "In–O": 2.06}, "neighbours": {"Sc": "6 O (2 at 2.02, 2 at 2.13 and 2 at 2.21 Å) [ScO₆ octahedron, angles 77 to 102°]", "In": "6 O (2 at 2.06 and 4 at 2.24 Å) [InO₆ octahedron, angles 74 to 106°]", "Pu": "6 O (2 at 1.97 and 4 at 2.02 Å) [PuO₆ octahedron, angles 84 to 96°]", "O1": "2 Sc at 2.02 Å and 1 In at 2.06 Å", "O2": "1 Pu at 1.97 Å and 2 Sc at 2.21 Å", "O3": "1 Pu at 2.02 Å, 1 Sc at 2.13 Å and 1 In at 2.24 Å"}, "shortest_distances_of_other_pairs_Å": {"Sc–Sc": 3.1, "In–Pu": 3.29, "Sc–In": 3.69, "Sc–Pu": 3.77}, "lowest_mixture_of_other_formulas": [{"formula": "Sc2O3", "space_group": "Ia-3", "share_of_atoms": 0.417, "formation_energy_eV_per_atom": -3.946, "structure_is_from": "the Materials Project"}, {"formula": "PuO2", "space_group": "Fm-3m", "share_of_atoms": 0.25, "formation_energy_eV_per_atom": -3.613, "structure_is_from": "the Materials Project"}, {"formula": "In2O3", "space_group": "Ia-3", "share_of_atoms": 0.208, "formation_energy_eV_per_atom": -1.94, "structure_is_from": "the Materials Project"}, {"formula": "O2", "share_of_atoms": 0.125}], "energy_above_that_mixture_meV_per_atom": 123}, "structure": {"cell": {"a": 6.702, "b": 6.941, "c": 6.574}, "sites": [["Sc", "4k", 0, 0, 0.2361], ["In", "2b", 0.5, 0, 0], ["Pu", "2c", 0.5, 0, 0.5], ["O", "4g", 0.1932, 0, 0], ["O", "4h", 0.2054, 0, 0.5], ["O", "8n", 0, 0.3047, 0.2722]], "relaxed_in": "r²SCAN+U (U = 1 eV on Pu)", "before_relaxation": {"source": "a calculated one from the Alexandria database", "space_group": "Cmmm", "cell": {"a": 6.776, "b": 7.021, "c": 6.623}, "sites": [["Sc", "4k", 0, 0, 0.2364], ["In", "2b", 0.5, 0, 0], ["Pu", "2c", 0.5, 0, 0.5], ["O", "4g", 0.1923, 0, 0], ["O", "4h", 0.2056, 0, 0.5], ["O", "8n", 0, 0.3043, 0.273]]}}, "notes_on_the_results": {"notes": ["Through its 6 O, Sc shares edges with 2 Sc, and corners with 4 In and 4 Pu. Through its 6 O, In shares edges with 2 Pu, and corners with 8 Sc. Through its 6 O, Pu shares edges with 2 In, and corners with 8 Sc.", "The formation energy is relative to hcp Sc (ferromagnetic in r²SCAN, unlike the real metal; the moments lower that metal by about 40 meV per Sc atom), tetragonal In, Pu's fitted energy and O₂'s fitted energy.", "Occupations of the f shells' natural orbitals, out of 1 for each spin, with U = 1 eV on Pu: Pu, majority 0.99, 0.53, 0.51, 0.49, 0.25, 0.23, 0.19 and minority 0.38, 0.34, 0.33, 0.22, 0.20, 0.17, 0.01. These 5f orbitals are found without spin–orbit coupling, which would mix them, so the real states are combinations of them.", "The electrons with a U may settle in several states, and this is the lowest that a search found in this cell."]}, "run_times": {"relaxation_and_ground_state": ["The learned potential PET-OMat, first guess at the structure, which DFT may not use (12 atoms): 7 s on 4 vCPUs (AMD EPYC).", "r²SCAN+U single point, 15 runs: from 14 s (12 atoms, 36 k-points, light settings) to 1.9 min (12 atoms, 256 k-points, spin-polarised) on 4 vCPUs (Intel Xeon), summing to 11 min.", "r²SCAN+U single point, 2 runs (spin-polarised): 27 s (12 atoms, 72 k-points) and 62 s (24 atoms, 128 k-points) on 16 vCPUs (Intel Xeon).", "r²SCAN+U search for the lowest filling of the orbitals, 2 runs (spin-polarised, light settings): 29 s (24 atoms, 12 k-points) and 2.1 min (12 atoms, 3×3×3 k-mesh) on 4 vCPUs (Intel Xeon).", "r²SCAN+U relaxation (12 atoms, 72 k-points, spin-polarised, 6 steps): 51 s on 16 vCPUs (Intel Xeon).", "r²SCAN+U single point with band energies, 3 runs (24 atoms, spin-polarised): from 23 s (24 k-points, bands at 14 k-points) to 72 s (128 k-points, bands at 93 k-points) on 16 vCPUs (Intel Xeon), summing to 2.3 min.", "r²SCAN+U+SOC single point with band energies, 2 runs (24 atoms, 24 k-points): 3.1 min (bands at 14 k-points) and 17 min (with a search for the band edges over many further k-points) on 16 vCPUs (Intel Xeon).", "Together these used 7.6 vCPU-hours."]}}